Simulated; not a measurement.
{"formula": "Ca3AuN", "space_group": "Pm-3m", "property": "surface energy and work function", "of": {"face": "(1 1 0)", "termination": "half a plane of Ca, with CaAuN at 1.70 Å beneath it as cut"}, "method": {"name": "r²SCAN on a slab", "program": "dft", "known_error": "In our r²SCAN tests, work functions were 0.2 eV too low on average and up to 0.7 (37 faces of 16 crystals), and five elements' mean surface energies within 21% of measurement; compounds' are untested."}, "notes": ["The surface stress is rough: in our test on one face of a metal, it went from 0.8 to 1.9 N/m with the mesh and the thickness.", "The cut leaves half of one plane on each side, and a face that ends in a whole plane can have very different values.", "The cut breaks 18.4 Ca–Au (3.40 Å) and 6.1 Ca–N (2.40 Å) bonds per nm², for the two new faces together.", "The slab is bare and stoichiometric. A learned potential (PET-OMat) chose its cut and starting positions, from which r²SCAN relaxed it. A reconstruction may have been missed, and no other thickness was tried.", "The values leave out spin–orbit coupling."], "values": {"surface_energy_J_per_m2": 0.8, "work_function_eV": 2.68, "tensile_surface_stress_averaged_over_directions_N_per_m": 1.3, "outer_atoms_move_out_from_slab_middle_A": {"Ca": -0.35}}, "structure": {"cell": {"a": 4.804}, "sites": [["Ca", "3c", 0, 0.5, 0.5], ["Au", "1a", 0, 0, 0], ["N", "1b", 0.5, 0.5, 0.5]], "relaxed_in": "r²SCAN", "starting_structure": "a measured one from the Crystallography Open Database", "slab": {"atoms": 25, "thickness_A": 17.0, "surface_cell": {"a": 4.8, "b": 6.79, "gamma": 90.0}}}, "ground_state": {"method": "r²SCAN", "program": "dft", "energy_above_hull_meV_per_atom": 34, "magnetic_order": "none"}, "notes_on_the_results": {"notes": ["The remaining notes are on the crystal's structure and ground state.", "Spin–orbit coupling takes the ground state's density of states at the Fermi level from 0.49 to 0.38 per eV per atom."]}, "run_times": {"this_property": ["The learned potential PET-OMat, first guess at the structure, which DFT may not use (5 atoms): 11 s on 4 vCPUs (AMD EPYC).", "The learned potential PET-OMat, screening and relaxations of candidate slabs, 3 runs (at most 112 atoms): from 36 s (1 face) to 5.0 min (7 faces) on 16 vCPUs, summing to 7.2 min.", "r²SCAN relaxation in a fixed cell, 4 runs (cell with vacuum): from 15 s (15 atoms, 64 k-points, 4 steps) to 3.9 min (30 atoms, 36 k-points, 10 steps) on 16 vCPUs (AMD EPYC), summing to 8.9 min.", "r²SCAN single point, 4 runs: from 18 s (5 atoms, 1,536 k-points) to 39 s (5 atoms, 1,920 k-points) on 4 vCPUs (AMD EPYC), summing to 1.9 min.", "r²SCAN single point, 4 runs: from 22 s (10 atoms, 960 k-points) to 1.8 min (30 atoms, 64 k-points, cell with vacuum) on 16 vCPUs (AMD EPYC), summing to 5.1 min.", "Together these used 5.8 vCPU-hours.", "These runs were for 4 cuts of its faces together."]}}